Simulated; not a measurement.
{"formula": "CeNbO4", "space_group": "C2/c", "property": "orbital make-up of the electronic states", "method": {"name": "r²SCAN+U (U = 1 eV on Ce), with Löwdin's projections of the states", "program": "dft", "known_error": "We haven't tested it with a U on an f shell, and without a U another choice of orbitals often changes a share by 10 to 60% of itself, and typically moves a centre by 0.1 eV, or by 0.3 for an early metal's d and 0.7 for a metal's p."}, "notes": ["The DFT code projects the states on free atoms' orbitals, made orthogonal by Löwdin's method, and our own script averages over energy, so counts and shares are approximate.", "A shell's centre is the mean energy of the middle 80% of its filled states, over all its element's atoms, and its marks are the means around their 10% and 90% points. Its count includes its share of the bonds, so a formally empty shell has one too.", "What a shell has below the lowest energy that is counted, as in the 2s bands of N, O and F, is left out, so its count can be short.", "Energies are from the valence-band top, and states are counted down to −12 eV. A shell may have gaps between its marks, so its centre is a mean and needn't be a level. Weight in a distant band can pull a mark far out, and the centre too.", "The U lowers the filled states of the shell that it acts on and raises the empty ones, so these figures depend on its size.", "The shares of the highest filled and the lowest empty state are means over any states that are degenerate with them. Those within 0.3 eV can differ, since a flatter band nearby can outweigh that state.", "The rest of the states lies in shells that aren't named, such as most elements' outer s, or in no orbital, as between the atoms. Most metals' empty p shells aren't projected on, so their neighbours' counts and shares take in part of that weight.", "The d shell of Ce is wide enough to take in part of the neighbours' states, so its weight in the filled states can be too high.", "These states are calculated without spin–orbit coupling, which would split Ce 4f.", "The remaining notes are on the crystal's structure and ground state.", "In our tests on UO₂, CeO₂ and CeF₃, the gap in r²SCAN+U was about 1 to 3 eV too narrow (against the measured gaps in Chen and Kaltsoyannis, J. Phys. Chem. C 126, 11426, 2022; Lukens et al., Chemical Science, 2023; and Itoh et al., Journal of Luminescence, 2009).", "r²SCAN+U can choose the wrong magnetic order, or give one to a crystal that really has none."], "caution": "The crystal's structure or ground state is in some doubt; see the notes after the results.", "structure": {"cell": {"a": 7.322, "b": 11.452, "c": 5.206, "beta": 131.24}, "sites": [["Ce", "4e", 0, 0.1292, 0.25], ["Nb", "4e", 0, 0.6055, 0.25], ["O", "8f", 0.1519, 0.2946, 0.6617], ["O", "8f", 0.2388, 0.4666, 0.1856]], "relaxed_in": "r²SCAN+U (U = 1 eV on Ce)", "starting_structure": "a measured one from the Crystallography Open Database"}, "values": {"filled_shells": {"Ce 5d": {"electrons_per_atom": 1.1, "centre_eV": -5.53, "lower_mark_eV": -6.8, "upper_mark_eV": -3.9}, "Ce 4f": {"electrons_per_atom": 1.2, "centre_eV": -0.42, "lower_mark_eV": -4.1, "upper_mark_eV": 0.0}, "Nb 4d": {"electrons_per_atom": 2.6, "centre_eV": -6.07, "lower_mark_eV": -6.9, "upper_mark_eV": -4.7}, "O 2p": {"electrons_per_atom": 4.8, "centre_eV": -4.8, "lower_mark_eV": -6.6, "upper_mark_eV": -3.3}}, "shares_within_0.3_eV_of_the_valence_band_top_percent": {"Ce 4f": 98, "O 2p": 1, "Nb 4d": 1}, "shares_within_0.3_eV_of_the_conduction_band_bottom_percent": {"Nb 4d": 55, "Ce 4f": 21, "O 2p": 12, "Ce 5d": 9, "the rest": 3}, "shares_of_the_highest_filled_state_percent": {"Ce 4f": 98, "O 2p": 2}, "shares_of_the_lowest_empty_state_percent": {"Nb 4d": 59, "Ce 4f": 16, "Ce 5d": 12, "O 2p": 10, "the rest": 2}, "other_spins_edge_below_the_valence_band_top_eV": 2.91, "other_spins_edge_above_the_conduction_band_bottom_eV": 0.07, "top_and_bottom_have_opposite_spins": false}, "ground_state": {"method": "r²SCAN+U", "program": "dft", "energy_above_hull_meV_per_atom": 0, "magnetic_order": "ferromagnetic", "kind_of_order_is_decided_in_this_method": false}, "notes_on_the_results": {"notes": ["The remaining notes are on the crystal's structure and ground state.", "The magnetic order is undecided, since the lowest states are too close to rank with confidence.", "The gap depends on the order: in r²SCAN+U and on the same k-points, another state, with opposed spins and no net moment, has a gap that is 0.08 eV wider.", "The electrons with a U may settle in several states, and this is the lowest that a search found in this cell."]}, "run_times": {"this_property": ["r²SCAN+U single point with density of states (12 atoms, 6×6×6 k-mesh, 12×12×12 k-mesh for the density of states, spin-polarised): 69 s on 16 vCPUs (AMD EPYC)."]}}